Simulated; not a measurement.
{"material": "amorphous Ge₇Te₅₅Se₃₈", "family": "infrared chalcogenide glasses", "design": {"base": "Te", "second": "Se", "second_percent": 38, "third": "Ge", "third_percent": 7, "fourth": null, "fourth_percent": 0}, "nominal_atomic_percent": {"Ge": 7.0, "Se": 38.0, "Te": 55.0}, "method": "One cell of this glass. A learned potential (a NEP) made a melt of about 100 atoms at 1400 K. The DFT code then cooled it on r²SCAN+rVV10's own forces, from 1200 to 300 K at 14 K/ps under 0.3 GPa, at Γ, with large-core PAW datasets, a cutoff of 300 eV, a smearing of 0.15 eV, steps of 10 fs and a loose convergence of the electrons. It then relaxed the atoms and the volume at 0 K, with its usual datasets. One cell's values scatter about the glass's. The load was chosen to bring six trial glasses near their measured densities when a learned potential cooled them. So fast a quench leaves more disorder than a real glass has, and the composition may really crystallise or unmix. The DFT code calculated the cells in r²SCAN+rVV10 at Γ, without spin. A cell counts as relaxed if no force is over 0.15 eV/Å. A learned potential proposes how the ions follow a strain or a field, and directions in which it slides are pinned. That can leave one cell's modulus a fifth too high. The moduli are Voigt's averages, an upper bound. Neighbours are counted within 0.4 Å of the sum of their covalent radii but not across four-membered rings, and their means are over the atoms. The mean bond length averages each kind of bond's median. The formation energy is from the elements' crystals, in the same build and at the same cutoff but on their own k-meshes, with no correction. The electrons' responses are plain r²SCAN's. ε∞ and the Born charges are by perturbation theory, on a shifted 2×2×2 mesh. The spectrum is the DFT code's, of independent electrons on a 2×2×2 mesh, with the empty bands raised by HSE06's shift. Tauc's line is fitted where α is 100,000 to 400,000 per cm. The index is at 1550 nm, from that spectrum alone. The index leaves out the defects' absorption, below the Tauc gap or under 0.25 eV in r²SCAN. From that cut up to the foot of the range of Tauc's fit, or to 0.2 eV above the cut if that is higher, ε₂ is capped by a curve of Tauc's form, (1 − cut/E)², which is scaled to meet the spectrum there, so that ε₂ falls to zero with no step. That shape is a choice. The cut, and the share of ε₂ that the cap keeps, are the whole glass's. A nearly gapless cell's index can be a fifth from the others'. In plain r²SCAN this cell's gap is 0.78 eV at Γ, but 0.42 eV on the spectrum's mesh, so a gap at Γ overstates its band gap.", "check_against_measurements": "None of these values has been checked against measurements.", "atoms_in_the_cell": {"Ge": 7, "Se": 38, "Te": 55}, "density_g_per_cm3": 5.162, "youngs_modulus_gpa": null, "mean_coordination": 2.3, "mean_bond_length_angstrom": 2.615, "formation_energy_ev_per_atom": 0.044, "refractive_index": 3.783, "tauc_gap_ev": null, "bulk_modulus_gpa": null, "shear_modulus_gpa": null, "electronic_dielectric_constant": 13.52, "hse06_gap_between_levels_at_gamma_ev": 1.09, "failures": ["It gave no ions' response. The learned potential, which proposes the ions' moves, kept sliding into other minima."], "structure_relaxed_by_dft": {"cubic_cell_side_angstrom": 15.017, "positions_angstrom": {"Ge": [[13.062, 9.0, 11.095], [8.275, 0.793, 8.049], [1.388, 13.115, 6.415], [10.594, 13.428, 0.568], [4.734, 1.961, 11.418], [13.121, 10.997, 7.981], [5.064, 2.696, 9.069]], "Se": [[14.363, 12.74, 9.074], [1.287, 10.566, 11.317], [4.558, 8.853, 6.457], [14.109, 7.048, 12.008], [2.969, 0.339, 11.726], [13.679, 8.834, 8.812], [13.82, 10.589, 5.733], [0.82, 4.931, 8.361], [3.666, 12.07, 13.822], [6.753, 14.336, 9.096], [2.151, 13.89, 4.286], [4.554, 5.026, 9.257], [0.331, 14.46, 13.85], [6.777, 1.09, 12.231], [9.391, 12.724, 2.496], [8.594, 14.968, 5.855], [3.477, 8.058, 13.57], [14.093, 10.921, 12.056], [6.769, 11.474, 4.254], [2.945, 7.101, 11.428], [4.87, 14.574, 5.543], [14.346, 14.114, 7.147], [14.181, 7.717, 0.266], [8.479, 9.039, 6.181], [3.746, 3.703, 12.684], [4.309, 4.626, 0.678], [3.301, 1.959, 7.63], [1.991, 2.836, 4.469], [5.16, 1.724, 2.695], [9.008, 13.382, 13.797], [2.923, 13.829, 8.085], [13.972, 0.725, 4.137], [9.23, 7.266, 14.61], [10.069, 0.838, 11.534], [2.053, 8.353, 2.873], [4.016, 5.236, 6.896], [12.445, 12.042, 0.049], [7.184, 2.924, 8.036]], "Te": [[7.981, 4.209, 4.622], [8.901, 6.555, 3.512], [2.346, 5.381, 4.021], [12.239, 14.736, 12.402], [1.991, 10.106, 13.96], [6.927, 9.289, 12.547], [14.001, 6.002, 4.898], [12.835, 5.333, 10.576], [10.64, 8.039, 7.096], [11.251, 9.263, 2.726], [9.834, 5.67, 8.154], [6.476, 5.392, 12.053], [14.68, 3.355, 12.156], [1.577, 2.734, 9.369], [0.639, 5.659, 0.554], [2.615, 1.896, 2.226], [10.565, 11.879, 10.684], [1.899, 1.81, 13.542], [13.999, 3.969, 6.817], [10.279, 3.765, 6.198], [4.973, 5.614, 3.198], [8.84, 4.16, 11.837], [6.571, 12.976, 6.664], [6.536, 5.605, 0.042], [7.71, 10.151, 8.433], [13.952, 3.568, 0.983], [11.019, 9.873, 14.999], [12.55, 4.095, 3.449], [4.201, 11.613, 8.058], [1.286, 10.503, 6.417], [10.824, 6.025, 12.625], [6.989, 10.203, 0.306], [4.55, 10.208, 4.219], [10.634, 1.342, 9.092], [10.196, 1.483, 3.032], [8.138, 3.268, 0.473], [3.802, 8.423, 9.461], [4.069, 12.085, 11.116], [14.898, 13.599, 3.077], [11.426, 11.896, 3.786], [5.818, 14.265, 3.155], [11.599, 0.084, 5.045], [6.202, 1.438, 14.767], [3.888, 9.503, 1.329], [11.559, 0.853, 0.741], [6.851, 12.947, 0.067], [14.539, 8.88, 2.589], [10.465, 9.179, 11.42], [13.987, 1.081, 10.777], [1.789, 13.405, 0.557], [10.689, 11.912, 7.933], [6.863, 11.732, 11.323], [10.459, 5.791, 1.343], [5.914, 6.653, 6.042], [6.602, 7.927, 9.584]]}}, "notes_on_the_results": {"why_null": "Values of tauc_gap_ev that aren't known to be sound are left out. Values of youngs_modulus_gpa, bulk_modulus_gpa and shear_modulus_gpa that aren't known to be sound are left out."}, "run_times": ["melt and quench on a learned NEP in LAMMPS, and an anneal on PET-MAD-S 1.6, of which only 4 hot melts are used here, 6 runs (100 atoms): 1,054 to 1,641 s each on 4 vCPUs (AMD EPYC).", "r²SCAN+rVV10 dynamics in the DFT code, for one of a quench's four stages, 16 runs (100 atoms): 168 to 298 s each on one H100.", "r²SCAN+rVV10 relaxation, 4 runs (100 atoms): 189 to 317 s each on 8 vCPUs (Intel Xeon).", "r²SCAN optical spectrum and HSE06 levels in the DFT code, 4 runs (100 atoms): 117 to 197 s each on 16 vCPUs (AMD EPYC, Intel Xeon).", "r²SCAN+rVV10 elastic constants in the DFT code, with the ions' moves proposed by the learned potential PET-MAD-S 1.6, 4 runs (100 atoms): 226 to 433 s each on 16 vCPUs (AMD EPYC).", "r²SCAN response to a field in the DFT code, 3 runs (100 atoms): 29 to 37 s each on one H100.", "r²SCAN+rVV10 force constants in the DFT code, along moves proposed by the learned potential PET-MAD-S 1.6, 2 runs (100 atoms): 145 to 253 s each on 16 vCPUs (AMD EPYC).", "r²SCAN+rVV10 force constants in the DFT code, with no result: 165 s on 16 vCPUs (AMD EPYC)."]}